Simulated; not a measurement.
{"formula": "Pd(NH3)2(NO2)2", "space_group": "P-1", "property": "relaxed structure and formation energy", "method": {"name": "r²SCAN+rVV10", "program": "dft", "known_error": "On molecular and organic crystals with hydrogen in our tests, none with a Hubbard U, it put 14 formation energies 0.1 eV per atom below their measured enthalpies, and made volumes 5% too small, on average. Its competing phases and elements may have used any of our builds. Put on one zero, their energies agreed within 0.13 meV per atom in nine of ten, but about one magnetic run in fifty ended in another state."}, "notes": ["A learned potential took the relaxation's first steps, and DFT finished it. No distortion of lower symmetry was looked for, except any that an order of spins or orbitals brings, so the crystal may be unstable against one.", "The hull is built from a list of measured and predicted phases of these elements, in the same method. Most of those were relaxed by a learned potential and then loosely by DFT, which in a few left the potential's cell as it was.", "In our tests the cohesive energies of 22 transition metals missed by 0.4 eV per atom on average, and a compound carries its elements' errors in proportion.", "The formation energy leaves out zero-point energy, which matters with so much hydrogen, and in our tests those of compounds rich in N–H bonds lay 0.06 to 0.19 eV per atom below their measured enthalpies.", "The cohesive energy is relative to free atoms, and not to free molecules.", "A label such as O1 counts that element's sites, in the structure's order.", "Our list of phases has no other structure of this formula, so none was compared.", "In a crystal of molecules, the gap in r²SCAN+rVV10 was typically 35 to 45% narrower than by G₀W₀ in our tests."], "structure": {"cell": {"a": 5.028, "b": 5.232, "c": 6.185, "alpha": 87.53, "beta": 116.88, "gamma": 98.96}, "sites": [["Pd", "1a", 0, 0, 0], ["O", "2i", 0.229, 0.3872, 0.7678], ["O", "2i", 0.3126, 0.0113, 0.7141], ["N", "2i", 0.2068, 0.1505, 0.8014], ["N", "2i", 0.2251, 0.2975, 0.2549], ["H", "2i", 0.0776, 0.417, 0.2456], ["H", "2i", 0.3085, 0.2224, 0.4241], ["H", "2i", 0.4003, 0.403, 0.2339]], "relaxed_in": "r²SCAN+rVV10", "before_relaxation": {"source": "a calculated one from the Materials Project", "space_group": "P-1", "cell": {"a": 5.181, "b": 5.596, "c": 6.507, "alpha": 90.79, "beta": 109.93, "gamma": 101.06}, "sites": [["Pd", "1a", 0, 0, 0], ["O", "2i", 0.2138, 0.3851, 0.7778], ["O", "2i", 0.3058, 0.0376, 0.7028], ["N", "2i", 0.1993, 0.1606, 0.8014], ["N", "2i", 0.2212, 0.283, 0.2468], ["H", "2i", 0.0939, 0.4051, 0.2404], ["H", "2i", 0.2722, 0.2178, 0.3994], ["H", "2i", 0.4025, 0.3745, 0.2281]]}}, "values": {"formation_energy_eV_per_atom": -0.437, "energy_above_hull_meV_per_atom": 297, "cohesive_energy_eV_per_atom": 3.71, "band_gap_eV": 2.36, "gap_is_direct": false, "least_direct_gap_eV": 2.67, "density_g_per_cm3": 2.69, "volume_Å3_per_atom": 9.55, "magnetic_order": "none", "dimensions_of_bonding": 0, "is_polar": false, "nearest_neighbours_Å": {"N–H": 1.02, "O–N": 1.23, "Pd–N": 2.01}, "neighbours": {"Pd": "4 N (2 at 2.01 and 2 at 2.06 Å) [PdN₄ square]", "O1 and O2": "1 N at 1.23 to 1.24 Å", "N1": "2 O at 1.23 and 1.24 Å (120° apart) and 1 Pd at 2.01 Å", "N2": "3 H at 1.02 Å and 1 Pd at 2.06 Å", "H1": "1 N at 1.02 Å, facing 1 O at 1.95 Å (N–H···O 174°)", "H2 and H3": "1 N at 1.02 Å, facing 1 O at 2.01 to 2.06 Å (N–H···O 159 to 174°)"}, "lowest_mixture_of_other_formulas": [{"formula": "H2O", "space_group": "R-3", "share_of_atoms": 0.6, "formation_energy_eV_per_atom": -1.067, "structure_is_from": "the Materials Project"}, {"formula": "N2", "space_group": "P4_2/mnm", "share_of_atoms": 0.267, "formation_energy_eV_per_atom": -0.047, "structure_is_from": "the Materials Project"}, {"formula": "PdO", "space_group": "P4_2/mmc", "share_of_atoms": 0.133, "formation_energy_eV_per_atom": -0.611, "structure_is_from": "the Materials Project"}], "energy_above_that_mixture_meV_per_atom": 297}, "notes_on_the_results": {"notes": ["The strongest bonds, judged by their lengths, form separate PdO₄N₄H₆ groups, and the shortest contact between those is O–H at 1.95 Å. Between atoms other than H it is O–N at 2.96 Å.", "The formation energy is relative to fcc Pd (ferromagnetic in r²SCAN+rVV10, unlike the real metal; the moments lower that metal by about 10 meV per Pd atom), O₂ molecules, N₂ molecules and H₂ molecules.", "No moments survive from a start with parallel spins.", "The band gap is indirect, from the zone-boundary point k = (0.5, 0, 0) to the zone-boundary point k = (0, 0.5, 0). The least direct gap lies at a point near k = (−0.13, 0.38, 0.08). Here k is in the reciprocal axes of the conventional cell."]}, "run_times": {"relaxation_and_ground_state": ["r²SCAN+rVV10 single point (15 atoms, 75 k-points, spin-polarised): 8 s on 16 vCPUs (Intel Xeon).", "r²SCAN+rVV10 relaxation, 3 runs (15 atoms): from 7 s (75 k-points, 13 steps) to 9 s (294 k-points, 2 steps) on 16 vCPUs, summing to 23 s.", "r²SCAN+rVV10 single point with band energies, 2 runs (15 atoms, 72 k-points): 6 s (bands at 30 k-points) and 14 s (bands at 197 k-points) on 16 vCPUs (Intel Xeon).", "Together these used 14 vCPU-minutes."]}}